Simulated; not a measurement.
{"formula": "MgFe2O4", "space_group": "Fd-3m", "property": "surface energy and band edges", "of": {"face": "(1 0 0)", "terminations": ["Mg, with 2 O at 0.97 Å beneath it as cut", "2 O, with 2 Fe at 0.09 Å beneath it as cut"]}, "method": {"name": "r²SCAN+U (U = 2.5 eV on Fe) on a slab", "program": "dft"}, "notes": ["The cut breaks 11.2 Fe–O (2.04 Å) and 5.6 Mg–O (1.98 Å) bonds per nm², for the two new faces together.", "The slab's two sides differ, so its energy and stress are their means, and any pair of numbers is in the order of the terminations.", "With a U, the d or f electrons at a face may have several states, and no other was sought.", "The slab is bare and stoichiometric. A learned potential (PET-OMat) chose its cut.", "The remaining notes are on the crystal's structure and ground state.", "A real form can lie above another if it is made at high pressure or temperature. DFT can also misrank two forms, as r²SCAN puts rutile above anatase, and hcp Co above bcc.", "In our tests on oxides, the gap in r²SCAN with a U missed measured ones by 0.5 eV on average, and was about as often too wide as too narrow.", "r²SCAN+U can choose the wrong magnetic order, or give one to a crystal that really has none."], "caution": "Some of these results are doubtful; see the notes after them.", "values": {"mean_surface_energy_J_per_m2": null, "ionisation_energy_eV": null, "electron_affinity_eV": null}, "structure": {"origin_choice": 2, "cell": {"a": 8.468}, "sites": [["Mg", "8a", 0.125, 0.125, 0.125], ["Fe", "16d", 0.5, 0.5, 0.5], ["O", "32e", 0.26, 0.26, 0.26]], "relaxed_in": "r²SCAN+U (U = 2.5 eV on Fe)", "starting_structure": "a calculated one from the Materials Project", "slab": {"atoms": 84, "thickness_A": 25.4, "surface_cell": {"a": 5.98, "b": 5.98, "gamma": 90.0}}}, "ground_state": {"method": "r²SCAN+U", "program": "dft", "energy_above_hull_meV_per_atom": 44, "magnetic_order": "antiferromagnetic"}, "notes_on_the_results": {"notes": ["As cut, the slab has an electric field inside, from a polar cut or from charge that passes between its sides, and it wasn't relaxed. Another termination of this face needn't have one. Such a field tilts a slab's levels, and makes its energy depend on its thickness. So its figures are unreliable, and none is given as a value.", "The remaining notes are on the crystal's structure and ground state.", "The crystal lies 44 meV per atom above another structure of this formula, one from the Materials Project in space group P4_122."], "on_the_method": {"known_error": "None applies, since it gives no value."}}, "run_times": {"this_property": ["The learned potential PET-OMat, first guess at the structure, which DFT may not use (28 atoms): 11 s on 4 vCPUs (AMD EPYC).", "The learned potential PET-OMat, screening and relaxations of candidate slabs, 4 runs: from 67 s (at most 96 atoms, 1 face) to 3.5 min (at most 200 atoms, 3 faces) on 16 vCPUs, summing to 9.3 min.", "r²SCAN+U relaxation in a fixed cell, 7 runs (spin-polarised, cell with vacuum): from 50 s (56 atoms, 6 k-points, 6 steps) to 8.1 min (84 atoms, 49 k-points, 5 steps) on 16 vCPUs (AMD EPYC), summing to 24 min.", "r²SCAN+U single point, 13 runs (spin-polarised): from 24 s (28 atoms, 54 k-points) to 10 min (84 atoms, 100 k-points, cell with vacuum) on 16 vCPUs (AMD EPYC), summing to 37 min.", "r²SCAN+U single point, 2 runs (28 atoms, spin-polarised): 22 s (48 k-points) and 31 s (60 k-points) on 4 vCPUs (AMD EPYC).", "r²SCAN+U single point with band energies, 2 runs (spin-polarised, cell with vacuum): 3.6 min (84 atoms, 12 k-points, bands at 22 k-points) and 12 min (168 atoms, 6 k-points, bands at 17 k-points) on 16 vCPUs (AMD EPYC).", "r²SCAN+U single point with band energies (28 atoms, 32 k-points, bands at 1 k-point, spin-polarised): 15 s on 4 vCPUs (AMD EPYC).", "HSE06 single point, 4 runs (spin-polarised): from 49 s (28 atoms, 32 k-points) to 11 min (56 atoms, 16 k-points, cell with vacuum) on 16 vCPUs (AMD EPYC), summing to 23 min.", "Together these used 29 vCPU-hours.", "These runs were for 4 cuts of its faces together."]}}